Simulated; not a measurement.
{"formula": "ScSbTe3", "space_group": "Pnma", "property": "self-trapping of a carrier as a small polaron", "of": {"carrier": "hole"}, "method": {"name": "r²SCAN+rVV10 supercell at one k-point, searched from several distortions in PBEsol, with the carrier's self-interaction avoided by taking its energy from an orbital of the distorted, neutral cell and its forces from a run with a twentieth of it", "program": "VASP 6.6.1, with our DFT code for the permittivities", "known_error": "In 34 cases in oxides and halides, of which only three were free holes, it agreed with measurement on whether a carrier traps itself."}, "notes": ["A starting distortion around a single atom was calculated for Te and Sb, and for no other element.", "Only a few of the crystal's bonds and sites were distorted, so a trap elsewhere isn't ruled out.", "The values leave out spin–orbit coupling.", "The remaining notes are on the crystal's structure and ground state.", "Without spin–orbit coupling, a narrow gap in r²SCAN+rVV10 of a compound of Sb, Te, Hg or Tl can be too wide as well as too narrow.", "With spin–orbit coupling a gap in r²SCAN+rVV10 is usually too narrow, so it needn't be nearer the real one than the gap without."], "caution": "The crystal's structure or ground state is in some doubt; see the notes after the results.", "structure": {"cell": {"a": 10.54, "b": 4.187, "c": 14.708}, "sites": [["Sc", "4c", 0.1518, 0.25, 0.0357], ["Sb", "4c", 0.047, 0.25, 0.6447], ["Te", "4c", 0.1666, 0.25, 0.4688], ["Te", "4c", 0.2885, 0.25, 0.2102], ["Te", "4c", 0.4944, 0.25, 0.6212]], "relaxed_in": "r²SCAN+rVV10", "starting_structure": "a calculated one from the Alexandria database"}, "values": {"trapping_energy_eV": 0.0}, "ground_state": {"method": "r²SCAN+rVV10", "program": "our DFT code", "energy_above_hull_meV_per_atom": 21, "magnetic_order": "none"}, "notes_on_the_results": {"notes": ["The supercell has 60 atoms, and its images lie 10.5 Å apart. In that cell, at one mean-value k-point, away from Γ, VASP relaxed six starting distortions with PBEsol, in which none bound the hole, and then the likeliest of them with r²SCAN+rVV10. In r²SCAN+rVV10, at that k-point, the undistorted cell's highest filled orbital is 79% on Te, 11% on Sb and 10% on Sc, counting only what lies within spheres about the atoms.", "No self-trapped hole was found. From the likeliest starting structure it spread too far to count as localised in both functionals, even when the forces that it exerts on the atoms were artificially increased. So the trapping energy is given as 0. A large polaron, wider than the cell, isn't ruled out.", "The remaining notes are on the crystal's structure and ground state.", "The ground state's band edges weren't searched for again with spin–orbit coupling, so its gap with that may be too wide."]}, "run_times": {"this_property": ["Our DFT code, r²SCAN single point, 2 runs (20 atoms): 11 s (16 k-points) and 35 s (60 k-points) on 4 vCPUs.", "Our DFT code, r²SCAN single point with band energies, 2 runs (20 atoms, 48 k-points): 9 s (bands at 12 k-points) and 27 s (bands at 75 k-points) on 16 vCPUs (AMD EPYC).", "Our DFT code, r²SCAN DFPT Γ-point phonons, permittivity and Born charges with their ground state (20 atoms, 48 k-points, 180-point k-mesh for the density and further k-points of its own for the field's response): 19 s on one H100 GPU.", "Our DFT code, r²SCAN DFPT Γ-point phonons with their ground state (20 atoms, 144 k-points): 6.0 min on 16 vCPUs (AMD EPYC)."]}}